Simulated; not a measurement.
{"formula": "CsSrVBr6", "space_group": "P312", "property": "relaxed structure and formation energy", "method": {"name": "r²SCAN+U+rVV10 (U = 1 eV on V)", "program": "dft", "known_error": "On oxides and halides with a U in our tests, it missed measured formation enthalpies by 0.03 eV per atom and volumes by 2% on average. Its competing phases and elements may have used any of our builds. Put on one zero, their energies agreed within 0.13 meV per atom in nine of ten, but about one magnetic run in fifty ended in another state."}, "notes": ["A learned potential took the relaxation's first steps, and DFT finished it. No distortion of lower symmetry was looked for, except any that an order of spins or orbitals brings, so the crystal may be unstable against one.", "The hull is built from a list of measured and predicted phases of these elements, in the same method. Most of those were relaxed by a learned potential and then loosely by DFT, which in a few left the potential's cell as it was.", "The energies of the metals with a U, and of O₂, F₂ and Cl₂, each have a shift that is fitted to measured formation enthalpies.", "The formation energy is relative to bcc Cs, fcc Sr (ferromagnetic in r²SCAN+rVV10, unlike the real metal; the moments lower that metal by about 8 meV per Sr atom), V's fitted energy and solid Br₂.", "Our list of phases has no other structure of this formula, so none was compared.", "In our tests on five chlorides and bromides, the gap in r²SCAN with a U was up to 1.5 eV too narrow.", "r²SCAN+U+rVV10 can choose the wrong magnetic order, or give one to a crystal that really has none."], "caution": "Some of these results are doubtful; see the notes after them.", "values": {"formation_energy_eV_per_atom": -1.678, "energy_above_hull_meV_per_atom": 91, "band_gap_eV": 1.47, "gap_is_direct": false, "least_direct_gap_eV": 1.55, "density_g_per_cm3": 3.48, "volume_Å3_per_atom": 39.78, "magnetic_order": "ferromagnetic", "kind_of_order_is_decided_in_this_method": false, "net_moment_μB_per_formula_unit": 2.0, "dimensions_of_bonding": 3, "is_polar": false, "nearest_neighbours_Å": {"V–Br": 2.57, "Sr–Br": 3.02, "Cs–Br": 3.55}, "neighbours": {"Cs": "6 Br at 3.55 Å [CsBr₆ octahedron, angles 81 to 106°]", "Sr": "6 Br at 3.02 Å [SrBr₆ octahedron, angles 74 to 97°]", "V": "6 Br at 2.57 Å [VBr₆ octahedron]", "Br": "1 V at 2.57 Å, 1 Sr at 3.02 Å and 1 Cs at 3.55 Å"}, "lowest_mixture_of_other_formulas": [{"formula": "Cs3V2Br9", "space_group": "P6_3/mmc", "share_of_atoms": 0.518, "formation_energy_eV_per_atom": -1.555, "structure_is_by_analogy": true}, {"formula": "SrBr2", "space_group": "P4/n", "share_of_atoms": 0.333, "formation_energy_eV_per_atom": -2.424, "structure_is_from": "the Materials Project"}, {"formula": "VBr3", "space_group": "P-1", "share_of_atoms": 0.148, "formation_energy_eV_per_atom": -1.048, "structure_is_by_analogy": true}], "energy_above_that_mixture_meV_per_atom": 91}, "structure": {"cell": {"a": 7.327, "c": 7.702}, "sites": [["Cs", "1a", 0, 0, 0], ["Sr", "1d", "1/3", "2/3", 0.5], ["V", "1f", "2/3", "1/3", 0.5], ["Br", "6l", 0.3859, 0.0473, 0.6956]], "relaxed_in": "r²SCAN+U+rVV10 (U = 1 eV on V)", "before_relaxation": {"source": "a calculated one from the Alexandria database", "space_group": "P312", "cell": {"a": 7.445, "c": 7.913}, "sites": [["Cs", "1a", 0, 0, 0], ["Sr", "1d", "1/3", "2/3", 0.5], ["V", "1f", "2/3", "1/3", 0.5], ["Br", "6l", 0.3934, 0.0489, 0.6925]]}}, "notes_on_the_results": {"notes": ["Through its 6 Br, Sr shares edges with 3 V. Through its 6 Br, V shares edges with 3 Sr. That count leaves out Cs.", "The magnetic order is undecided, since the lowest states are too close to rank with confidence. The spins lie 7.3 Å or more apart and hardly couple, so they would be paramagnetic at all but the lowest temperatures.", "Occupations of the d shells' natural orbitals, out of 1 for each spin, with U = 1 eV on V: V, majority 0.99 × 2, 0.31 × 2, 0.13 and minority 0.23 × 2, 0.08, 0.06 × 2.", "The electrons with a U may settle in several states, and this is the lowest that a search found in this cell.", "The band gap is indirect, from M to Γ. Both edges of the gap belong to the majority spin. The least direct gap within one spin lies at M."]}, "run_times": {"relaxation_and_ground_state": ["The learned potential PET-OMat, first guess at the structure, which DFT may not use (9 atoms): 5 s on 4 vCPUs (AMD EPYC).", "r²SCAN+U+rVV10 single point, 6 runs (spin-polarised): from 10 s (9 atoms, 3×3×3 k-mesh) to 27 s (18 atoms, 12 k-points, light settings) on 4 vCPUs (Intel Xeon), summing to 94 s.", "r²SCAN+U+rVV10 single point, 2 runs (18 atoms, 12 k-points, spin-polarised, light settings): 5 to 8 s each on 16 vCPUs.", "r²SCAN+U+rVV10 search for the lowest filling of the orbitals, 2 runs (9 atoms, 2×2×2 k-mesh, spin-polarised, light settings): 21 to 43 s each on 4 vCPUs (Intel Xeon).", "r²SCAN+U+rVV10 relaxation, 4 runs (spin-polarised): from 10 s (9 atoms, 5×5×5 k-mesh, 2 steps) to 18 s (18 atoms, 75 k-points, 2 steps) on 16 vCPUs (Intel Xeon), summing to 62 s.", "r²SCAN+U+rVV10 single point (9 atoms, 3×3×3 k-mesh, light settings): 24 s on 4 vCPUs (Intel Xeon).", "r²SCAN+U+rVV10 single point with band energies, 2 runs (9 atoms, 150 k-points, spin-polarised): 13 s (bands at 8 k-points) and 17 s (bands at 35 k-points) on 16 vCPUs (Intel Xeon).", "Together these used 40 vCPU-minutes."]}}